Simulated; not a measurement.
{"formula": "Mg2MnF6", "space_group": "P-31m", "property": "altermagnetism and spin splitting", "method": {"name": "r²SCAN+U (U = 1.7 eV on Mn)", "program": "dft", "known_error": "Its classing of a given order agreed with a second analysis for all 137 antiferromagnets in our tests, so it is as sure as the calculated order and structure."}, "notes": ["These values belong to the calculated collinear order, which may well not be the real one, and another order would have others.", "In the calculated order, spins are opposed in all of the Mn–Mn pairs at 4.54 Å and in none at 5.13 Å. The real crystal's pattern can be another.", "The remaining notes are on the crystal's structure and ground state.", "In our tests on five chlorides and bromides, the gap in r²SCAN with a U was up to 1.5 eV too narrow. We have tested no fluoride, whose gap may be several eV too narrow.", "r²SCAN+U can choose the wrong magnetic order, or give one to a crystal that really has none."], "caution": "The crystal's structure or ground state is in some doubt; see the notes after the results.", "structure": {"cell": {"a": 5.127, "c": 4.545}, "sites": [["Mg", "2c", "1/3", "2/3", 0], ["Mn", "1b", 0, 0, 0.5], ["F", "6k", 0.3454, 0, 0.2315]], "relaxed_in": "r²SCAN+U (U = 1.7 eV on Mn)", "starting_structure": "a calculated one from the Alexandria database"}, "values": {"is_altermagnet": false, "largest_spin_moment_within_a_sphere_μB": 4.32}, "ground_state": {"method": "r²SCAN+U", "program": "dft", "energy_above_hull_meV_per_atom": 23, "magnetic_order": "antiferromagnetic", "kind_of_order_is_decided_in_this_method": false}, "notes_on_the_results": {"notes": ["It isn't an altermagnet, since a translation takes one spin's atoms to the other's, which makes the two spins' bands the same at every k-point. None of the orders that were searched is one.", "The remaining notes are on the crystal's structure and ground state.", "The magnetic order is undecided, since the lowest states are too close to rank with confidence.", "The gap depends on the order: in r²SCAN+U and on the same k-points, another state, with a net moment of 5.0 μB per formula unit, has a gap that is 0.42 eV narrower."]}}